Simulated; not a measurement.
{"formula": "Cd3BeTe4", "space_group": "P-43m", "property": "piezoelectric response", "method": {"name": "r²SCAN+rVV10, from the Berry phases and stresses of strained cells, the Born charges and the vibrations at Γ, at 0 K, with the response to a field in r²SCAN", "program": "dft", "known_error": "In our tests of r²SCAN on three crystals like wurtzite, d₃₃ was 2 to 20% from the measured one, and a soft crystal's coefficients, or those whose electrons' and atoms' parts largely cancel, can be much further off."}, "notes": ["The coefficients are the independent ones of one domain, in Voigt's notation, with x along a and y in the plane of a and b. e is for a held strain, and d for a free crystal.", "The values leave out spin–orbit coupling.", "The remaining notes are on the crystal's structure and ground state.", "The gap in r²SCAN+rVV10 is typically 20 to 30% too narrow, by our tests.", "With spin–orbit coupling a gap in r²SCAN+rVV10 is usually too narrow, so it needn't be nearer the real one than the gap without."], "caution": "Some of these results are doubtful; see the notes after them.", "values": {"largest_longitudinal_e_C_per_m2": 0.06, "largest_longitudinal_d_pC_per_N": 1.3, "largest_shear_d_pC_per_N": 2.3, "size_of_hydrostatic_d_pC_per_N": 0.0, "largest_longitudinal_g_mV_m_per_N": 14.8, "largest_thickness_coupling_k2_percent": 0.1, "largest_shear_thickness_coupling_k2_percent": 0.1, "largest_clamped_film_e31f_C_per_m2": 0.06, "largest_harvesting_figure_GPa": 0.0, "e_C_per_m2": {"e14": 0.05}, "d_pC_per_N": {"d14": 2.3}, "elastic_constants_GPa": {"C11": 61.6, "C12": 39.0, "C44": 23.6}}, "structure": {"cell": {"a": 6.294}, "sites": [["Cd", "3c", 0, 0.5, 0.5], ["Be", "1a", 0, 0, 0], ["Te", "4e", 0.2278, 0.2278, 0.2278]], "relaxed_in": "r²SCAN+rVV10", "starting_structure": "a calculated one, made by putting other elements into a structure from the Materials Project or the Crystallography Open Database and relaxing it with the learned potential PET-OMat"}, "ground_state": {"method": "r²SCAN+rVV10", "program": "dft", "energy_above_hull_meV_per_atom": 30, "magnetic_order": "none"}, "notes_on_the_results": {"notes": ["The longitudinal e is largest in size along [111], at +0.06 C/m². Of that, −0.70 comes from the electrons with the atoms held, and +0.76 from the atoms' shifts, to which the vibration at 143 cm⁻¹ (63% Cd and 36% Te, by kinetic energy) gives +0.57.", "A plate's most nearly longitudinal thickness vibration has a coupling k² of up to 0.1%, with the plate's normal along [111]. Along it, the static permittivity with the cell held is 10.2, and the stiffness against stretching is 78 GPa. A shear thickness vibration's k² is up to 0.1%, with the normal along [110]. Its motion is along (x, y, z) = (0.00, 0.00, 1.00), with an e of 0.05 C/m² in size and a stiffness at zero field of 23.6 GPa. The static permittivity along that normal is 10.2.", "In a film that its substrate holds in the plane, the transverse coefficient e₃₁,f, which is the charge on its faces for a stretch in the plane, is up to 0.06 C/m² in size, with the film's normal along (x, y, z) = (0.56, 0.56, 0.61). With that normal, e₃₁,f is −0.06 C/m² for any stretch in the plane. Of the −0.06, +0.63 comes from the electrons with the atoms held, and −0.69 from the atoms' shifts, to which the vibration at 143 cm⁻¹ (63% Cd and 36% Te, by kinetic energy) gives −0.51. The harvesting figure e₃₁,f²/ε is under 0.1 GPa.", "In size, the largest longitudinal d is 1.3 pC/N, along [111]. The largest voltage coefficient g of a plate with electrodes on its faces, which is d over the free crystal's permittivity, both along its normal, is 14.8 mV m/N, along [111]. The largest shear coefficient of any cut is 2.3 pC/N in size, with the field along [001], and the shear in the plane normal to the field. The crystal isn't polar, so an equal pressure on all sides gives no polarisation.", "No total e here reaches 0.1 C/m², and two programs' values can differ by 0.02 C/m², so e and the figures that follow from it are rough."]}, "run_times": {"this_property": ["r²SCAN+rVV10 finite-difference Γ-point phonons with their ground state (8 atoms, 54 k-points): 16 s on 16 vCPUs (AMD EPYC 9R45).", "r²SCAN DFPT permittivity and Born charges with their ground state (8 atoms, 54 k-points, further k-points of its own for the field's response): 75 s on 4 vCPUs (Intel Xeon 6975P-C).", "r²SCAN+rVV10 single point with Berry-phase polarisation, 3 runs (8 atoms, 6×6×6 k-mesh): 45 s to 2.2 min each on 4 vCPUs (Intel Xeon), summing to 4.5 min.", "Together these used 27 vCPU-minutes."]}}